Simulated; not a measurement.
{"material": "amorphous Zn₄₉Ga₃₂Sn₁₉ oxide", "family": "amorphous oxide semiconductors", "design": {"base": "Zn", "second": "Ga", "second_percent": 32, "third": "Sn", "third_percent": 19, "fourth": null, "fourth_percent": 0}, "nominal_atomic_percent": {"Ga": 13.62, "O": 57.45, "Sn": 8.09, "Zn": 20.85}, "method": "One cell of this glass, which learned potentials quenched from the melt and DFT then relaxed. One cell's values scatter about the glass's. Springs kept the hot anions from pairing. So fast a quench leaves more disorder than a real glass has, and the composition may really crystallise or unmix. VASP then calculated the cells in r²SCAN+rVV10 at one k-point, without spin. A cell counts as relaxed if no force is over 0.15 eV/Å. A learned potential proposes how the ions follow a strain or a field, and directions in which it slides are pinned. That can leave one cell's modulus a fifth too high. The moduli are Voigt's averages, an upper bound. Neighbours are counted within 1.32 times the cation's usual distance to its three nearest anions, and their means are over the cations. The mean bond length averages each kind of bond's median. The formation energy is from the elements' crystals and molecules, whose runs had their own cutoff and k-meshes, with no correction. The electrons' responses are plain r²SCAN's. ε∞ is from our DFT code, by perturbation theory on a 3×3×3 mesh, with the cells as VASP had relaxed them. The ions' part of κ is VASP's, with Born charges from a finite field at one k-point. The spectrum is VASP's, of independent electrons on a 3×3×3 mesh, with the empty bands raised by HSE06's shift. Tauc's line is fitted where α is 30,000 to 200,000 per cm, and no gap is given where it ends well below the cells' lowest transitions. The index is at 633 nm, from our DFT code's ε∞, with that spectrum's dispersion.", "check_against_measurements": {"summary": "Against measurements on dense films and bulk glasses of oxides and oxynitrides, this method's mean error, and its root-mean-square error in a change, were: density 1% low and 5% (45 cases); Young's modulus 18% low and 21% (29 cases); index 1% high and 3% (34 cases); dielectric constant κ 3% low and 37% (76 cases); Tauc gap 13% low and 23% (31 cases, and 1 with no value). Over amorphous materials of all sorts, they were 1% high and 2% for 50 bond lengths, and 1% high and 13% for 53 coordination numbers. No formation energy or thermal conductivity was compared. Those cases had ε∞ from VASP's finite field at one k-point, so the index and κ with our DFT code's ε∞ haven't been compared with measurements.", "properties": {"density": {"bar": "met", "least_change_taken_as_resolved": "12%"}, "Young's modulus": {"bar": "missed, with an error in a change of 21% (23% among films), against a bar of 11% and 64% for predicting no change", "least_change_taken_as_resolved": "26%"}, "refractive index": {"bar": "missed, with an error in a change of 4.1% among films, against a bar of 3.5% and 19% for predicting no change", "least_change_taken_as_resolved": "7%"}, "dielectric constant κ": {"bar": "missed, with an error in a change of 37% (45% among films), against a bar of 15% and 90% for predicting no change", "least_change_taken_as_resolved": "57%"}, "mean bond length": {"bar": "missed, with an error in a change of 2.7% among films, against a bar of 2% and 22% for predicting no change", "least_change_taken_as_resolved": "4%"}, "mean coordination number": {"bar": "missed, with an error in a change of 13% (15% among films), against a bar of 10% and 69% for predicting no change", "least_change_taken_as_resolved": "17%"}}}, "atoms_in_the_cell": {"Ga": 14, "O": 58, "Sn": 8, "Zn": 21}, "density_g_per_cm3": 5.735, "youngs_modulus_gpa": 110.299, "mean_coordination": 4.581, "mean_bond_length_angstrom": 1.974, "formation_energy_ev_per_atom": -1.757, "static_dielectric_constant": 12.179, "refractive_index": 2.059, "bulk_modulus_gpa": 100.927, "shear_modulus_gpa": 41.848, "electronic_dielectric_constant": 4.037, "hse06_gap_between_levels_at_gamma_ev": 2.535, "failures": [], "structure_from_the_learned_potential": {"cubic_cell_side_angstrom": 10.726, "positions_angstrom": {"Ga": [[8.972, 7.145, 2.788], [2.142, 3.919, 6.43], [6.323, 8.339, 1.626], [3.819, 2.261, 10.632], [9.827, 2.721, 1.64], [5.553, 0.897, 4.36], [5.516, 3.578, 2.16], [3.004, 9.694, 4.829], [9.0, 9.961, 0.842], [7.686, 4.485, 4.244], [1.002, 3.598, 10.029], [6.615, 3.493, 9.748], [6.244, 6.952, 4.671], [4.78, 2.553, 7.365]], "O": [[4.525, 8.569, 1.506], [8.124, 3.141, 5.461], [4.437, 7.249, 5.217], [1.531, 7.672, 0.956], [1.022, 7.999, 8.281], [4.347, 1.212, 8.528], [0.809, 2.655, 2.541], [6.934, 0.251, 7.254], [10.42, 5.846, 9.797], [3.806, 3.069, 1.731], [10.007, 0.824, 4.686], [1.02, 5.543, 3.332], [5.242, 6.456, 8.029], [8.891, 5.884, 4.233], [3.563, 9.617, 6.623], [9.547, 5.767, 7.015], [10.092, 2.882, 10.565], [2.159, 8.253, 4.066], [3.911, 4.161, 7.091], [4.699, 3.673, 9.835], [6.005, 4.707, 3.447], [2.988, 4.172, 4.594], [4.21, 10.536, 3.751], [6.128, 1.92, 2.894], [6.548, 5.388, 5.672], [6.798, 3.285, 0.871], [1.655, 4.629, 0.672], [10.055, 10.544, 10.145], [9.437, 9.076, 6.487], [8.942, 3.372, 3.097], [9.242, 5.782, 1.46], [3.544, 5.807, 2.702], [10.096, 8.519, 3.402], [0.396, 3.44, 5.691], [6.789, 8.107, 6.104], [3.478, 6.689, 10.01], [6.654, 7.037, 0.361], [1.486, 4.372, 8.389], [8.855, 1.019, 1.689], [1.72, 10.53, 1.902], [4.806, 0.832, 0.568], [2.532, 10.012, 9.768], [2.235, 1.951, 6.878], [5.25, 9.079, 8.804], [9.549, 2.128, 7.588], [5.13, 2.217, 5.565], [7.21, 0.145, 4.415], [1.798, 5.885, 6.296], [6.458, 3.242, 7.856], [0.68, 0.002, 7.708], [1.496, 10.721, 4.987], [8.638, 7.945, 8.883], [7.104, 9.939, 1.012], [7.077, 7.64, 3.179], [9.143, 8.187, 1.032], [7.579, 5.049, 9.338], [2.05, 2.014, 10.153], [7.269, 1.471, 9.845]], "Sn": [[6.775, 1.193, 1.106], [2.614, 6.356, 4.475], [0.333, 1.413, 6.304], [4.979, 8.182, 7.054], [2.662, 0.214, 8.023], [0.527, 6.14, 7.978], [2.29, 4.128, 2.513], [8.545, 6.582, 10.379]], "Zn": [[1.007, 8.711, 2.437], [5.297, 7.429, 9.836], [3.808, 5.165, 8.836], [9.424, 3.916, 6.762], [6.043, 0.096, 8.921], [6.742, 5.263, 7.582], [9.252, 1.49, 9.408], [7.563, 1.931, 6.847], [0.393, 6.112, 0.945], [10.482, 9.495, 4.965], [4.919, 4.177, 5.134], [3.385, 6.991, 1.243], [8.511, 7.415, 7.013], [3.741, 10.313, 1.743], [10.173, 9.24, 8.417], [1.198, 0.284, 0.059], [0.978, 0.918, 3.347], [7.767, 9.896, 5.94], [2.128, 8.13, 9.852], [8.398, 1.626, 3.985], [10.357, 4.512, 4.136]]}}, "structure_relaxed_by_dft": {"cubic_cell_side_angstrom": 10.697, "positions_angstrom": {"Ga": [[8.951, 7.121, 2.783], [2.133, 3.903, 6.414], [6.303, 8.313, 1.617], [3.807, 2.245, 10.596], [9.79, 2.75, 1.633], [5.544, 0.895, 4.344], [5.501, 3.601, 2.144], [2.999, 9.668, 4.82], [8.986, 9.928, 0.864], [7.67, 4.474, 4.232], [0.993, 3.598, 9.993], [6.607, 3.487, 9.719], [6.221, 6.917, 4.643], [4.762, 2.536, 7.341]], "O": [[4.502, 8.54, 1.501], [8.092, 3.119, 5.451], [4.413, 7.228, 5.201], [1.53, 7.652, 0.951], [1.028, 7.99, 8.245], [4.331, 1.217, 8.538], [0.798, 2.665, 2.542], [6.837, 0.228, 7.196], [10.411, 5.832, 9.77], [3.794, 3.044, 1.736], [9.971, 0.825, 4.669], [1.012, 5.55, 3.308], [5.242, 6.433, 8.008], [8.877, 5.888, 4.246], [3.563, 9.594, 6.617], [9.516, 5.75, 6.993], [10.046, 2.888, 10.522], [2.13, 8.235, 4.062], [3.906, 4.156, 7.066], [4.691, 3.68, 9.828], [5.993, 4.751, 3.423], [2.969, 4.151, 4.576], [4.192, 10.513, 3.726], [6.131, 1.948, 2.898], [6.535, 5.363, 5.661], [6.804, 3.291, 0.871], [1.664, 4.614, 0.67], [10.023, 10.505, 10.119], [9.424, 9.054, 6.475], [8.904, 3.386, 3.095], [9.22, 5.728, 1.463], [3.547, 5.787, 2.698], [10.054, 8.53, 3.371], [0.386, 3.427, 5.676], [6.774, 8.085, 6.075], [3.46, 6.658, 9.971], [6.644, 6.984, 0.374], [1.469, 4.346, 8.342], [8.85, 1.021, 1.701], [1.702, 10.519, 1.896], [4.81, 0.826, 0.576], [2.541, 9.992, 9.765], [2.241, 1.943, 6.862], [5.239, 9.039, 8.801], [9.513, 2.102, 7.563], [5.111, 2.222, 5.538], [7.195, 0.114, 4.363], [1.785, 5.875, 6.269], [6.448, 3.222, 7.834], [0.677, 0.005, 7.699], [1.494, 0.006, 4.985], [8.601, 7.927, 8.865], [7.089, 9.914, 1.013], [7.064, 7.627, 3.168], [9.119, 8.141, 1.023], [7.588, 5.032, 9.3], [2.033, 2.005, 10.112], [7.253, 1.454, 9.825]], "Sn": [[6.771, 1.2, 1.118], [2.604, 6.345, 4.461], [0.333, 1.404, 6.284], [4.983, 8.162, 7.042], [2.657, 0.211, 8.015], [0.529, 6.132, 7.945], [2.286, 4.113, 2.512], [8.536, 6.552, 10.35]], "Zn": [[1.012, 8.696, 2.423], [5.296, 7.379, 9.815], [3.795, 5.147, 8.806], [9.378, 3.899, 6.754], [6.032, 0.077, 8.919], [6.734, 5.233, 7.557], [9.224, 1.481, 9.377], [7.526, 1.898, 6.817], [0.402, 6.094, 0.971], [10.47, 9.461, 4.949], [4.905, 4.177, 5.12], [3.38, 6.956, 1.229], [8.476, 7.396, 6.987], [3.721, 10.29, 1.722], [10.138, 9.219, 8.41], [1.175, 0.288, 0.058], [0.96, 0.924, 3.339], [7.762, 9.869, 5.906], [2.129, 8.116, 9.827], [8.373, 1.62, 3.958], [10.34, 4.51, 4.144]]}}, "run_times": ["r²SCAN response to a field in our DFT code, 4 runs (101 atoms): 31 to 42 s each on one H100."]}